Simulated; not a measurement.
{"formula": "WCr4Pt", "space_group": "F-43m", "property": "magnetic ordering temperature, exchange couplings and magnons", "method": {"name": "r²SCAN linear response, with a classical Monte Carlo", "program": "The DFT code and UppASD 6.0.2"}, "notes": ["The spins are turned slightly, with all the electrons free to relax, and the energy is mapped on E = −Σ J e·e over pairs of unit vectors, so a positive J favours parallel spins.", "The Curie–Weiss temperature is much rougher than an ordering temperature, and can have the wrong sign where couplings compete.", "A coupling's neighbours are the number of such pairs that an atom of its first site has, on average.", "The values leave out spin–orbit coupling."], "caution": "Some of these results are doubtful; see the notes after them.", "structure": {"cell": {"a": 6.73}, "sites": [["W", "4a", 0, 0, 0], ["Cr", "16e", 0.6263, 0.6263, 0.6263], ["Pt", "4c", 0.25, 0.25, 0.25]], "relaxed_in": "r²SCAN", "starting_structure": "a calculated one from the Alexandria database"}, "values": {"neel_temperature_K": 102, "mean_field_temperature_K": 233, "curie_weiss_temperature_K": -308, "model_keeps_the_order": true, "magnon_bandwidth_meV": 273, "mean_spins_with_what_they_induce_μB": {"Cr": 0.75}, "chief_couplings": [{"pair": "Cr–Cr", "distance_Å": 2.35, "neighbours": 3, "spins": "67% opposed", "J_meV": -19.0}, {"pair": "Cr–Cr", "distance_Å": 2.4, "neighbours": 3, "spins": "67% opposed", "J_meV": -20.0}, {"pair": "Cr–Cr", "distance_Å": 4.12, "neighbours": 12, "spins": "67% opposed", "J_meV": -0.6}, {"pair": "Cr–Cr", "distance_Å": 4.76, "neighbours": 2, "spins": "parallel", "J_meV": 4.0}, {"pair": "Cr–Cr", "distance_Å": 4.76, "neighbours": 4, "spins": "parallel", "J_meV": 2.7}, {"pair": "Cr–Cr", "distance_Å": 4.76, "neighbours": 6, "spins": "parallel", "J_meV": -0.3}, {"pair": "Cr–Cr", "distance_Å": 7.11, "neighbours": 1, "spins": "parallel", "J_meV": -1.1}, {"pair": "Cr–Cr", "distance_Å": 7.11, "neighbours": 2, "spins": "opposed", "J_meV": -0.4}, {"pair": "Cr–Cr", "distance_Å": 7.16, "neighbours": 3, "spins": "67% opposed", "J_meV": -1.2}, {"pair": "Cr–Cr", "distance_Å": 8.24, "neighbours": 24, "spins": "parallel", "J_meV": {"from": -0.29, "to": 0.38}}]}, "ground_state": {"method": "r²SCAN", "program": "dft", "energy_above_hull_meV_per_atom": 332, "magnetic_order": "antiferromagnetic", "kind_of_order_is_decided_in_this_method": false}, "notes_on_the_results": {"notes": ["The state that began with all its spins parallel has lost its moments, and lies 2.4 meV per spin above this order in r²SCAN, which is far less than parallel spins do in the model. So its spins don't follow the model, and none of these values can be relied on.", "In this calculation it is a metal.", "All of one atom's couplings add up to: Cr +56.5 meV. In such a sum each counts as positive where it favours this order. The model fades them out between 12 and 24 Å, and each sum is of the faded ones, though the chief couplings are given whole. Pairs that the crystal's symmetry relates have different couplings in this order, which no Heisenberg model on a rigid lattice would give. One cause may be that the order strains the cell, so that the pairs' lengths differ from those listed by up to 0.02 Å. The couplings are therefore averaged, and then add up to: Cr +60.3 meV. In the model, parallel spins lie 70 meV per spin above this order, with the structure held.", "In the model this order is stable against every small turn, so no spiral, canting or other order lies lower. That is for the averaged couplings. With those that were calculated, a small turn lowers this order's energy. But the DFT code, with all the couplings that its k-mesh gives and none faded out, warned that the order is unstable. So it is doubtful that the order holds, though the model keeps it.", "Moments this small change their size as they turn, which the model leaves out, so the temperatures may be wrong by a factor of two or more. Couplings that oppose this order cancel 53% of those that favour it. The Monte Carlo's figure is sensitive to errors in that share.", "The magnons are from linear spin-wave theory without anisotropy, and a softer mode lies below the long waves, so no speed is given for them. The higher magnons would be broadened by the electrons' spin flips. The model holds these small moments at a fixed size, so its magnons may be far off.", "The response is on a k-mesh of 1,331 points, with a smearing of 0.1 eV.", "A metal's distant couplings converge slowly. In our test on 142 metals of up to 16 atoms, by the force theorem, a k-mesh 1.5 times as fine, with the couplings faded out by 36 Å, changed the mean-field temperature by a median 1%. It changed those stiffnesses and magnon speeds that we would give as values by a median 3%, and one in ten by over 14%, and it reversed the order's stability against small turns in 9 of the metals.", "The remaining notes are on the crystal's structure and ground state.", "The magnetic order is undecided, since the lowest states are too close to rank with confidence. DFT often gives a metal weak moments that the real one lacks, so this one's may not be real.", "In its magnetic order, a distortion strains the crystal by up to 0.6%, which is averaged out in the structure that is given."]}, "run_times": {"this_property": ["r²SCAN single point (6 atoms, 192 k-points, spin-polarised, light settings): 15 s on 4 vCPUs (Intel Xeon).", "r²SCAN single point with exchange couplings (6 atoms, 11×11×11 k-mesh, spin-polarised): 57 min on 8 vCPUs (Intel Xeon).", "UppASD, classical Heisenberg Monte Carlo temperature scan with the model's ground state and spin waves (4 spins and 6,080 couplings per cell, supercells of some thousands of spins): 11 min on 4 vCPUs (AMD EPYC).", "Together these used 8.3 vCPU-hours."]}}